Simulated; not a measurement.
{"formula": "Ac2CdN2Br2", "space_group": "C2/m", "property": "relaxed structure and formation energy", "method": {"name": "r²SCAN+rVV10", "program": "dft", "known_error": "On compounds with a large volume per atom in our tests, it missed measured formation enthalpies by 0.06 eV per atom and volumes by 1.7% on average."}, "notes": ["A learned potential took the relaxation's first steps, and DFT finished it. No distortion of lower symmetry was looked for, except any that an order of spins or orbitals brings, so the crystal may be unstable against one.", "The values with spin–orbit coupling rest on a further run, with no atom moved. All the others leave it out.", "The hull is built from a list of measured and predicted phases of these elements, in the same method. Most of those were relaxed by a learned potential and then loosely by DFT, which in a few left the potential's cell as it was.", "Our list of phases has no other structure of this formula, so none was compared.", "Actinium has no stable isotope, so this crystal is radioactive.", "The gap in r²SCAN+rVV10 is typically 20 to 30% too narrow, by our tests."], "structure": {"cell": {"a": 12.157, "b": 4.095, "c": 8.272, "beta": 121.5}, "sites": [["Cd", "2a", 0, 0, 0], ["Ac", "4i", 0.1954, 0, 0.7738], ["N", "4i", 0.1871, 0, 0.0665], ["Br", "4i", 0.4191, 0, 0.6276]], "relaxed_in": "r²SCAN+rVV10", "before_relaxation": {"source": "a calculated one from the Alexandria database", "space_group": "C2/m", "cell": {"a": 12.309, "b": 4.137, "c": 8.421, "beta": 121.52}, "sites": [["Cd", "2a", 0, 0, 0], ["Ac", "4i", 0.1971, 0, 0.778], ["N", "4i", 0.1874, 0, 0.0647], ["Br", "4i", 0.4194, 0, 0.6243]]}}, "values": {"formation_energy_eV_per_atom": -1.55, "energy_above_hull_meV_per_atom": 12, "cohesive_energy_eV_per_atom": 4.63, "band_gap_eV": 2.87, "gap_is_direct": false, "least_direct_gap_eV": 3.13, "density_g_per_cm3": 7.13, "volume_Å3_per_atom": 25.08, "magnetic_order": "none", "formation_energy_with_spin_orbit_eV_per_atom": -1.543, "band_gap_with_spin_orbit_eV": 2.83, "least_direct_gap_with_spin_orbit_eV": 3.09, "dimensions_of_bonding": 3, "is_polar": false, "nearest_neighbours_Å": {"Cd–N": 2.04, "Ac–N": 2.45, "Cd–Br": 3.39}, "neighbours": {"Cd": "2 N at 2.04 Å (180° apart) and 4 Br at 3.39 Å", "Ac": "3 N (2 at 2.45 and 1 at 2.48 Å) and 5 Br (3 at 3.51 and 2 at 3.56 Å)", "N": "1 Cd at 2.04 Å and 3 Ac (2 at 2.45 and 1 at 2.48 Å)", "Br": "2 Cd at 3.39 Å and 5 Ac (3 at 3.51 and 2 at 3.56 Å)"}, "shortest_distances_of_other_pairs_Å": {"Cd–Ac": 3.71, "Ac–Ac": 3.84}, "lowest_mixture_of_other_formulas": [{"formula": "Ac2NBr3", "space_group": "Ibam", "share_of_atoms": 0.571, "formation_energy_eV_per_atom": -2.221, "structure_is_by_analogy": true}, {"formula": "AcN2", "space_group": "C2/c", "share_of_atoms": 0.286, "formation_energy_eV_per_atom": -1.023, "structure_is_from": "Alexandria"}, {"formula": "Cd", "share_of_atoms": 0.143}], "energy_above_that_mixture_meV_per_atom": 12}, "notes_on_the_results": {"notes": ["Through its 2 N and 4 Br, Cd shares faces with 2 Ac, edges with 2 Cd and 6 Ac, and corners with 8 Ac. Through its 3 N and 5 Br, Ac shares faces with 1 Cd and 3 Ac, edges with 3 Cd and 6 Ac, and corners with 4 Cd and 4 Ac.", "The formation energy is relative to hcp Cd, fcc Ac, N₂ molecules and solid Br₂.", "No moments survive from a start with parallel spins.", "The band gap is indirect, from the zone-boundary point k = (0.5, 0.5, −0.5) to Γ. The least direct gap lies at a point near k = (1, 0.39, 0). Here k is in the reciprocal axes of the conventional cell."]}, "run_times": {"relaxation_and_ground_state": ["The learned potential PET-MAD, first guess at the structure, which DFT may not use (7 atoms): 16 s on 4 vCPUs (Intel Xeon).", "r²SCAN+rVV10 single point, 3 runs (7 atoms): from 15 s (36 k-points) to 57 s (60 k-points, spin-polarised) on 4 vCPUs (Intel Xeon), summing to 1.9 min.", "r²SCAN+rVV10 relaxation (7 atoms, 60 k-points, 7 steps): 2.1 min on 4 vCPUs (Intel Xeon).", "r²SCAN+rVV10 single point with band energies, 3 runs (7 atoms, 60 k-points): from 15 s (bands at 15 k-points) to 39 s (bands at 106 k-points) on 4 vCPUs (Intel Xeon), summing to 85 s.", "r²SCAN+rVV10+SOC single point with band energies (7 atoms, 36 k-points, bands at 12 k-points): 19 s on 16 vCPUs (Intel Xeon).", "Together these used 27 vCPU-minutes."]}}